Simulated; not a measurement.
{"formula": "NdB4", "space_group": "P4/mbm", "property": "relaxed structure and ground state", "method": {"name": "r²SCAN-L", "program": "VASP 6.6.1", "in_general": "The crystal is relaxed with density functional theory in VASP, a plane-wave PAW code, using r²SCAN-L, a meta-GGA functional that takes the density's Laplacian in place of the orbitals' kinetic energy, with spin. DFT starts from a learned potential's guess (PET-MAD or PET-OMat) where that lies near the starting structure, and from the starting structure too where the guess goes far. A few collinear magnetic orders are tried wherever a moment survives, and the relaxation keeps the starting symmetry unless such an order lowers it. All this is at 0 K, for perfectly ordered crystals, without zero-point energy, spin–orbit coupling, a Hubbard U or long-range dispersion forces. VASP gives the energies, forces and stresses, and our own optimiser moves the atoms and the cell, with the stress corrected for the finite cutoff. With moments it converges badly in VASP at these settings. In our tests on 16 small magnets a tenth of its runs failed, and only four crystals had a result after four or more hours on 16 CPUs. Four elements that it doesn't take here converged in it to energies that seem too low by over 0.1 eV per atom, and a compound could do the same.", "caveats": ["Holding 4f in the core can leave false steps in formation energy against La and Lu, which keep it in the valence. We haven't measured them in r²SCAN-L. A frozen 4f shell overstates the lanthanides' contraction. In our r²SCAN tests against measured cells, insulators' volumes were typically 2% too large with Pr or Nd and 1 to 2% too small with Dy to Tm, against 0.5% too large with Y, La or Lu.", "In our tests this functional took one or more elements, which it isn't run on, to energies that seem too low by over 0.1 eV per atom. A compound could do the same.", "Our PAW files hold the 4f electrons of Nd in the core, as those of a trivalent ion, so its 4f moments and levels are left out unless a method treats that shell by name."]}, "notes": ["Nd is calculated as trivalent, with its 4f electrons held in the core, so their moment and levels are left out.", "Holding 4f in the core can leave false steps in formation energy against La and Lu, which keep it in the valence. We haven't measured them in r²SCAN-L. A frozen 4f shell overstates the lanthanides' contraction. In our r²SCAN tests against measured cells, insulators' volumes were typically 2% too large with Pr or Nd and 1 to 2% too small with Dy to Tm, against 0.5% too large with Y, La or Lu."], "structure": {"cell": {"a": 7.236, "c": 4.119}, "sites": [["Nd", "4g", 0.1823, 0.6823, 0], ["B", "4e", 0, 0, 0.2047], ["B", "4h", 0.4118, 0.9118, 0.5], ["B", "8j", 0.0387, 0.1741, 0.5]], "relaxed_in": "r²SCAN-L", "starting_structure": "a measured one from the Crystallography Open Database", "before_relaxation": {"space_group": "P4/mbm", "cell": {"a": 7.178, "c": 4.1}, "sites": [["Nd", "4g", 0.1831, 0.6831, 0], ["B", "4e", 0, 0, 0.2053], ["B", "4h", 0.4114, 0.9114, 0.5], ["B", "8j", 0.0392, 0.1749, 0.5]]}}, "values": {"volume_Å3_per_atom": 10.78, "density_g_per_cm3": 5.77, "formation_energy_eV_per_atom": -0.601, "band_gap_eV": 0.0, "magnetic_order_without_4f_moments": "none"}, "measured": ["Measured at an unlisted temperature: a = 7.178 Å and c = 4.100 Å (Journal of Alloys and Compounds 316, 4, 2001; COD 1511491). The relaxed volume is 2.1% larger. In the measured cell, the relaxed fractional coordinates put every atom within 0.01 Å of its measured place."], "notes_on_the_results": {"notes": ["Relaxed NdB₄: space group P4/mbm, 20 atoms in the primitive cell, 10.78 Å³ per atom, 5.77 g/cm³", "Neighbours: Nd has 18 B at 2.78 to 3.12 Å and 5 Nd (1 at 3.73 and 4 at 3.75 Å). B1 has 5 B (1 at 1.69 and 4 at 1.77 Å) and 4 Nd at 2.78 Å. B2 has 3 B (2 at 1.76 and 1 at 1.81 Å) and 6 Nd (4 at 2.92 and 2 at 3.12 Å). B3 has 5 B (1 at 1.76, 2 at 1.77 and 2 at 1.83 Å) and 4 Nd (2 at 2.81 and 2 at 2.88 Å).", "Formation energy: −0.601 eV per atom, from double hcp Nd (space group P6_3/mmc) and α-rhombohedral B (space group R-3m).", "Magnetism: no moments survive from a start with parallel spins. Nd's 4f moment is left out, since its 4f electrons are held in the core.", "Band gap (r²SCAN-L): none, so it is a metal. Its electrons could fill whole bands, but these overlap the next by at least 0.77 eV. The density of states at the Fermi level, averaged over about 0.1 eV, is 0.09 per eV per atom."]}, "run_times": {"this_calculation": ["The learned potential PET-OMat, first guess at the structure, which DFT may not use (20 atoms): 8 s on 4 vCPUs (AMD EPYC).", "VASP, r²SCAN-L single point (20 atoms, 24 k-points, spin-polarised, light settings): 2.8 min on 4 vCPUs (AMD EPYC).", "VASP, r²SCAN-L single point (20 atoms, 216 k-points): 2.9 min on 16 vCPUs (AMD EPYC).", "The learned potential PET-OMat, finite-difference Hessian to precondition DFT's relaxation, 2 runs (20 atoms): 9 to 10 s each on 4 vCPUs.", "VASP, r²SCAN-L relaxation, 2 runs (20 atoms, 3 steps): 5.3 min (90 k-points) and 8.4 min (216 k-points) on 16 vCPUs.", "VASP, r²SCAN-L single point with band energies (20 atoms, 192 k-points, bands at 77 k-points): 3.3 min on 16 vCPUs (Intel Xeon).", "Together these used 5.5 vCPU-hours."]}}